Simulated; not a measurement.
{"formula": "La4Ni3Ir", "space_group": "Pmm2", "property": "Mössbauer parameters", "of": {"nucleus": "193Ir"}, "method": {"name": "r²SCAN", "program": "dft", "known_error": "These runs use's own PAW data, which differ from the ground state's."}, "notes": ["Spin–orbit coupling is left out, which can move the gradients at and beside Ir. In our tests it moved some heavy elements' by next to nothing, and Bi's in Bi₂Se₃ by over half."], "values": {"sites": {"Ir": {"isomer_shift_mm_per_s": 2.59, "quadrupole_splitting_mm_per_s": 2.11, "Vzz_1e21_V_per_m2": 13.7, "asymmetry": 0.16, "Vzz_axis": "along a"}}}, "structure": {"cell": {"a": 3.908, "b": 4.304, "c": 10.985}, "sites": [["La", "1a", 0, 0, 0], ["La", "1b", 0, 0.5, 0.2698], ["La", "1c", 0.5, 0, 0.5031], ["La", "1d", 0.5, 0.5, 0.7726], ["Ni", "1a", 0, 0, 0.704], ["Ni", "1b", 0, 0.5, 0.567], ["Ni", "1c", 0.5, 0, 0.2206], ["Ir", "1d", 0.5, 0.5, 0.054]], "relaxed_in": "r²SCAN", "starting_structure": "a calculated one from the Alexandria database"}, "ground_state": {"method": "r²SCAN", "program": "dft", "energy_above_hull_meV_per_atom": 22, "magnetic_order": "none"}, "notes_on_the_results": {"notes": ["The parameters are for atoms at rest. Velocities are for the γ ray of 73 keV. The splitting has the sign of eQVzz, for the ground level's tabulated quadrupole moment Q of +751 mb (Stone, IAEA, INDC(NDS)-0833, 2021).", "By Löwdin's projections in the DFT code, Ir's d orbitals hold 8.15 electrons, and dxy + dx²−y² − (dxz + dyz)/2 − dz² is −0.05, with z along the axis of Vzz. These counts move charge from anions to cations, so they compare only between sites with like neighbours, and to about 0.03 electron. A positive imbalance makes Vzz more positive, but uneven p orbitals, which aren't counted, often outweigh it.", "The isomer shift is against Ir metal, from the density at the nucleus by a straight line that is fitted to the measured shifts of 7 sites. So few sites make the known error itself unsure, and five of them are complex ions, which we calculated in salts of our own choice."]}, "run_times": {"this_property": ["r²SCAN single point with electric field gradients (8 atoms, 2,100 k-points): 35 s on 16 vCPUs (Intel Xeon).", "r²SCAN single point with electric field gradients on a coarser k-mesh as a check (8 atoms, 1,040 k-points): 3.2 min on 4 vCPUs (Intel Xeon).", "r²SCAN single point (8 atoms, 486 k-points): 79 s on 4 vCPUs (AMD EPYC).", "Together these used 27 vCPU-minutes."]}}